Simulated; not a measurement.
{"formula": "HfTe2", "space_group": "P-3m1", "property": "relaxed structure and ground state", "method": {"name": "rVV10", "program": "VASP 6.6.1", "in_general": "The crystal is relaxed with density functional theory in VASP, a plane-wave PAW code, using rVV10, a nonlocal van der Waals functional, with spin. DFT starts from a learned potential's guess (PET-MAD or PET-OMat) where that lies near the starting structure, and from the starting structure too where the guess goes far. A few collinear magnetic orders are tried wherever a moment survives, and the relaxation keeps the starting symmetry unless such an order lowers it. All this is at 0 K, for perfectly ordered crystals, without zero-point energy, spin–orbit coupling or a Hubbard U. VASP gives the energies, forces and stresses, and our own optimiser moves the atoms and the cell, with the stress corrected for the finite cutoff."}, "values": {"volume_Å3_per_atom": 31.56, "density_g_per_cm3": 7.61, "formation_energy_eV_per_atom": -0.749, "band_gap_eV": 0.0, "magnetic_order": "none"}, "structure": {"cell": {"a": 4.021, "c": 6.763}, "sites": [["Hf", "1a", 0, 0, 0], ["Te", "2d", "1/3", "2/3", 0.2629]], "relaxed_in": "rVV10", "starting_structure": "a calculated one from the Materials Project", "before_relaxation": {"space_group": "P-3m1", "cell": {"a": 3.992, "c": 7.032}, "sites": [["Hf", "1a", 0, 0, 0], ["Te", "2d", "1/3", "2/3", 0.2473]]}}, "notes_on_the_results": {"notes": ["Relaxed HfTe₂: space group P-3m1, 3 atoms in the primitive cell, 31.56 Å³ per atom, 7.61 g/cm³", "Neighbours: Hf has 6 Te at 2.92 Å [HfTe₆ octahedron, angles 87 to 93°]. Te has 3 Hf at 2.92 Å.", "The strongest bonds, judged by their lengths, form layers, and the shortest contact between those is Te–Te at 3.96 Å.", "Formation energy: −0.749 eV per atom, from hcp Hf (space group P6_3/mmc) and trigonal Te (space group P3_121).", "Magnetism: no moments. No lower state came from starting with parallel spins.", "Band gap (rVV10): none, as the valence and conduction bands overlap, by at least 0.40 eV. The density of states at the Fermi level, averaged over about 0.1 eV, is 0.25 per eV per atom."]}, "run_times": {"this_calculation": ["VASP, rVV10 single point, 3 runs (3 atoms, light settings): from 24 s (288 k-points) to 29 s (75 k-points, spin-polarised) on 16 vCPUs (AMD EPYC), summing to 80 s.", "The learned potential PET-OMat, finite-difference Hessian to precondition DFT's relaxation, 2 runs (3 atoms): 9 to 10 s each on 4 vCPUs (AMD EPYC).", "VASP, rVV10 relaxation, 2 runs (3 atoms): 1.8 min (243 k-points, 6 steps) and 3.1 min (1,352 k-points, 3 steps) on 16 vCPUs.", "VASP, rVV10 single point with band energies (3 atoms, 576 k-points, bands at 644 k-points): 91 s on 16 vCPUs (Intel Xeon).", "Together these used 2.1 vCPU-hours."]}}